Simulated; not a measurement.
{"formula": "Cs2PoS2", "space_group": "Cmc2_1", "property": "orbital make-up of the electronic states", "method": {"name": "r²SCAN+rVV10, with Löwdin's projections of the states", "program": "our DFT code", "known_error": "In our tests on 61 crystals, our DFT code and VASP agreed within 0.05 eV on a centre and 1 point on a share nine times in ten, but another choice of orbitals often changes a share by 10 to 60% of itself, and typically moves a centre by 0.1 eV, or by 0.3 for an early metal's d and 0.7 for a metal's p."}, "notes": ["Our DFT code projects the states on free atoms' orbitals, made orthogonal by Löwdin's method, and our own script averages over energy, so counts and shares are approximate.", "A shell's centre is the mean energy of the middle 80% of its filled states, over all its element's atoms, and its marks are the means around their 10% and 90% points. Its count includes its share of the bonds, so a formally empty shell has one too.", "Energies are from the valence-band top, and states are counted down to −17 eV. A shell may have gaps between its marks, so its centre is a mean and needn't be a level. Weight in a distant band can pull a mark far out, and the centre too.", "The shares of the highest filled and the lowest empty state are means over any states that are degenerate with them. Those within 0.3 eV can differ, since a flatter band nearby can outweigh that state.", "The rest of the states lies in shells that aren't named, such as most elements' outer s, or in no orbital, as between the atoms. Most metals' empty p shells aren't projected on, so their neighbours' counts and shares take in part of that weight.", "The empty d shell of Cs isn't projected on, so the other atoms' shares take in part of that weight.", "These states are calculated without spin–orbit coupling, which would split Cs 5p and Po 6p.", "The remaining notes are on the crystal's structure and ground state.", "Nearly all the compounds of Po from which the hull is built are copies of like elements' compounds, so a missing competing phase is likelier than usual.", "Without spin–orbit coupling, the gap in r²SCAN+rVV10 of a compound of Pb, Bi or Po can be far wider than the real one, as it is in PbTe and Bi₂Te₃.", "With spin–orbit coupling a gap in r²SCAN+rVV10 is usually too narrow, so it needn't be nearer the real one than the gap without."], "structure": {"cell": {"a": 7.678, "b": 11.51, "c": 7.977}, "sites": [["Cs", "4a", 0, 0.0711, 0], ["Cs", "4a", 0, 0.4039, 0.1844], ["Po", "4a", 0, 0.2717, 0.6331], ["S", "8b", 0.2469, 0.3301, 0.8316]], "relaxed_in": "r²SCAN+rVV10", "starting_structure": "a guess, made by putting other elements into another crystal's structure, with its cell estimated from like compounds, by learned potentials and a fit to DFT's volumes"}, "values": {"filled_shells": {"Cs 5p": {"electrons_per_atom": 6.0, "centre_eV": -8.34, "lower_mark_eV": -8.7, "upper_mark_eV": -8.0}, "Po 6p": {"electrons_per_atom": 3.7, "centre_eV": null, "lower_mark_eV": null, "upper_mark_eV": -0.3}, "S 3p": {"electrons_per_atom": 4.9, "centre_eV": -1.79, "lower_mark_eV": -4.2, "upper_mark_eV": -0.6}}, "shares_within_0.3_eV_of_the_valence_band_top_percent": {"S 3p": 50, "Po 6p": 44, "the rest": 6}, "shares_within_0.3_eV_of_the_conduction_band_bottom_percent": {"Po 6p": 50, "S 3p": 33, "the rest": 17}, "shares_of_the_highest_filled_state_percent": {"S 3p": 51, "Po 6p": 43, "the rest": 5}, "shares_of_the_lowest_empty_state_percent": {"Po 6p": 52, "S 3p": 30, "the rest": 18}}, "ground_state": {"method": "r²SCAN+rVV10", "program": "our DFT code", "energy_above_hull_meV_per_atom": 0, "magnetic_order": "none"}, "notes_on_the_results": {"notes": ["Part of Po 6p lies far down, among the s bands, which pull its lower mark down to −7.5 eV, and can pull its centre too, which comes out at −2.66 eV, so neither is given as a value.", "The highest energy at which Cs 5p holds most of the states is −7.96 eV, and the next band begins 3.55 eV above that."]}, "run_times": {"this_property": ["Our DFT code, r²SCAN+rVV10 single point with density of states (10 atoms, 4×4×4 k-mesh, 567-point k-mesh for the density of states): 54 s on 16 vCPUs (Intel Xeon)."]}}